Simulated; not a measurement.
{"formula": "SbO2", "space_group": "C2/c", "property": "lattice thermal conductivity", "of": {"temperature_K": 600}, "method": {"name": "the phonons' Boltzmann equation with three-phonon, four-phonon and isotope scattering, and wave-like tunnelling between branches, on forces from r²SCAN", "program": "The DFT code, phono3py 4.13 and FourPhonon 1.3, with our own scripts for the force constants", "known_error": "In our test of r²SCAN near 300 K on 44 crystals that are bonded in three dimensions, it lay typically 13% above single crystals' measured values and 50% above polycrystals', and one in ten was off by a factor of 2."}, "notes": ["The conductivity is a mean over directions, for the perfect lattice as it is at 0 K, whether or not that survives to this temperature.", "The force constants were fitted to the forces in 118 randomly displaced supercells, with Born charges found by perturbation theory with r²SCAN.", "The strongest bonds set the cubic forces' share, which says little of a loosely held atom.", "The carriers' medians are weighted by the heat that each mode carries, and that of the free path needn't be the product of the other two. These medians follow whichever modes still carry the heat, so more scattering can raise them.", "Branches are counted from the lowest at each wavevector.", "The phonons' mesh has 990 wavevectors, and a listed mode's share of the heat is that of all its equivalent wavevectors together. The modes nearest Γ also stand for the longer waves that the mesh misses, so their shares, and those of the lowest frequencies, depend on the mesh.", "Tunnelling between branches is in the conductivity, and is left out of the shares of the heat and of the medians.", "The grains' walls are taken to scatter every phonon. The values by axis within one grain have the bulk crystal's tunnelling.", "An element's sites are numbered in the order in which the structure lists them.", "Wavevectors q are in the reciprocal axes of the conventional cell.", "The values leave out spin–orbit coupling.", "The remaining notes are on the crystal's structure and ground state.", "The gap in r²SCAN is typically 20 to 30% too narrow, by our tests."], "structure": {"cell": {"a": 12.127, "b": 4.864, "c": 5.406, "beta": 104.21}, "sites": [["Sb", "4c", 0.25, 0.25, 0], ["Sb", "4e", 0, 0.2124, 0.25], ["O", "8f", 0.0938, 0.0876, 0.9657], ["O", "8f", 0.1924, 0.4483, 0.6761]], "relaxed_in": "r²SCAN", "starting_structure": "a measured one from the Crystallography Open Database"}, "values": {"conductivity_W_per_m_K": 4.8, "conductivity_by_axis_W_per_m_K": {"a": 5.2, "b": 4.3, "c": 5.6}, "principal_conductivities_W_per_m_K": [3.9, 4.3, 6.3], "isotopically_pure_conductivity_W_per_m_K": 4.8, "conductivity_in_100_nm_grains_W_per_m_K": 3.5, "conductivity_by_axis_within_one_100_nm_grain_W_per_m_K": {"a": 3.9, "b": 2.9, "c": 4.2}, "frequency_below_which_heat_is_carried_in_100_nm_grains_cm-1": {"50%": 87, "90%": 295}, "percent_of_heat_by_the_lowest_three_branches_in_100_nm_grains": 54, "lattice_thermal_diffusivity_mm2_per_s": 1.6, "isochoric_heat_capacity_MJ_per_m3_K": 2.97, "heat_carriers": {"median_free_path_nm": 27, "median_speed_km_per_s": 3.0, "median_lifetime_ps": 8.6, "percent_of_heat_capacity_that_carries_half_the_heat": 0.66}, "frequency_below_which_heat_is_carried_cm-1": {"50%": 59, "90%": 233}, "percent_of_heat_by_frequency_cm-1": {"0 to 50": 41, "50 to 100": 27, "100 to 150": 14, "150 to 200": 7, "200 to 250": 3, "250 to 300": 2, "300 to 350": 1, "350 to 400": 1, "over 400": 5}, "percent_of_heat_by_branch": {"1": 22, "2": 23, "3": 22, "4": 5, "5": 5, "6": 4, "7 to 36": 19}, "modes_that_carry_the_most_heat": [{"branch": 3, "at": "q = (0, 1/11, 0)", "equivalent_wavevectors": 2, "frequency_cm-1": 33, "speed_km_per_s": 5.2, "lifetime_ps": 66, "percent_of_heat": 4.2}, {"branch": 1, "at": "q = (1/5, 1/11, 0)", "equivalent_wavevectors": 4, "frequency_cm-1": 27, "speed_km_per_s": 3.5, "lifetime_ps": 44, "percent_of_heat": 2.1}, {"branch": 3, "at": "q = (1/5, 0, 0)", "equivalent_wavevectors": 2, "frequency_cm-1": 34, "speed_km_per_s": 6.3, "lifetime_ps": 26, "percent_of_heat": 2.0}, {"branch": 3, "at": "q = (0, 0, 1/9)", "equivalent_wavevectors": 2, "frequency_cm-1": 38, "speed_km_per_s": 5.8, "lifetime_ps": 23, "percent_of_heat": 2.0}, {"branch": 2, "at": "q = (0, 0, 1/9)", "equivalent_wavevectors": 2, "frequency_cm-1": 28, "speed_km_per_s": 3.8, "lifetime_ps": 49, "percent_of_heat": 1.8}, {"branch": 3, "at": "q = (1/5, 1/11, 0)", "equivalent_wavevectors": 4, "frequency_cm-1": 44, "speed_km_per_s": 5.0, "lifetime_ps": 19, "percent_of_heat": 1.8}, {"branch": 2, "at": "q = (0, 1/11, 0)", "equivalent_wavevectors": 2, "frequency_cm-1": 24, "speed_km_per_s": 3.7, "lifetime_ps": 52, "percent_of_heat": 1.6}, {"branch": 2, "at": "q = (1/5, 0, 0)", "equivalent_wavevectors": 2, "frequency_cm-1": 17, "speed_km_per_s": 3.0, "lifetime_ps": 90, "percent_of_heat": 1.5}], "heat_capacity_weighted_anharmonic_linewidth_percent_of_frequency": 3.2, "cubic_forces_at_classical_thermal_displacements_percent_of_harmonic": 18, "four_phonon_percent_of_heat_carrying_phonons_scattering": 10, "tunnelling_percent_of_conductivity": 10}, "ground_state": {"method": "r²SCAN", "program": "dft", "energy_above_hull_meV_per_atom": 0, "magnetic_order": "none"}, "notes_on_the_results": {"notes": ["The direction of the lowest principal value lies 34° from the normal to b and c.", "The conductivity would be 10% higher without four-phonon scattering, and unchanged in the relaxation-time approximation.", "Our own correction for the longest sound waves, which phono3py's mesh samples poorly, gives 12% of the conductivity.", "Tunnelling isn't calculated again for the mean values without four-phonon scattering, with one isotope of each element and in grains, but is held at 0.49 W/(m K).", "By the fitted force constants, the lowest optical mode at Γ is 88 cm⁻¹, moving the atoms mostly along c, with 87% of its kinetic energy on Sb (56% on Sb2 and 31% on Sb1) and 13% on O (12% on O2); and the lowest mode of the waves that double the cell, at the zone-boundary point q = (1, 0, 0), is 52 cm⁻¹, with 83% of its kinetic energy on Sb (50% on Sb2 and 33% on Sb1) and 17% on O (12% on O2).", "A separate calculation of its harmonic spectrum, by frozen waves, found no imaginary mode at its own wavevectors."]}, "run_times": {"this_property": ["Drawing of randomly displaced supercells: 2 s on 4 vCPUs (AMD EPYC).", "r²SCAN single point, 48 runs: from 6 s to 15 s (both of those: 60 atoms, 6 k-points) on 16 vCPUs (AMD EPYC), summing to 7.8 min.", "r²SCAN single point, 74 runs: from 11 s (36 atoms, 6 k-points) to 41 s (48 atoms, 2×2×2 k-mesh) on 4 vCPUs (AMD EPYC), summing to 30 min.", "r²SCAN DFPT permittivity and Born charges with their ground state (12 atoms, 100 k-points, further k-points of its own for the field's response): 13 s on 16 vCPUs (AMD EPYC).", "phono3py and FourPhonon, phonon Boltzmann transport with three-phonon scattering and randomly sampled four-phonon processes, after a fit of force constants to given forces (12 atoms, 990 three-phonon q-points): 10 min on 16 vCPUs (AMD EPYC).", "Together these used 6.8 vCPU-hours."]}}